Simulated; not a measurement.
{"formula": "EuMgCd", "space_group": "P-62m", "property": "orbital make-up of the electronic states", "method": {"name": "r²SCAN, with Löwdin's projections of the states", "program": "our DFT code", "known_error": "In our tests on 61 crystals, our DFT code and VASP agreed within 0.05 eV on a centre and 1 point on a share nine times in ten, but another choice of orbitals often changes a share by 10 to 60% of itself, and typically moves a centre by 0.1 eV, or by 0.3 for an early metal's d and 0.7 for a metal's p."}, "notes": ["Our DFT code projects the states on free atoms' orbitals, made orthogonal by Löwdin's method, and our own script averages over energy, so counts and shares are approximate.", "A shell's centre is the mean energy of the middle 80% of its filled states, over all its element's atoms, and its marks are the means around their 10% and 90% points. Its count includes its share of the bonds, so a formally empty shell has one too.", "In our tests against measurement (in arXiv:1505.05245 and arXiv:2007.11150), r²SCAN put the d states of Zn and Cd 1.6 to 3.2 eV too high.", "Energies are from the Fermi level, and states are counted down to −12 eV, or −17 for Eu 5d and Cd 4d. A shell may have gaps between its marks, so its centre is a mean and needn't be a level. Weight in a distant band can pull a mark far out, and the centre too.", "Densities of states are of both spins, and are converged to about 5%, except beside narrow peaks and in dips. Those at the Fermi level are averaged over about 0.1 eV, so beside a steep edge they take in its tail.", "The rest of the states lies in shells that aren't named, such as most elements' outer s, or in no orbital, as between the atoms. Most metals' empty p shells aren't projected on, so their neighbours' counts and shares take in part of that weight.", "The d shell of Eu is wide enough to take in part of the neighbours' states, so its weight in the filled states and at the Fermi level can be too high.", "These states are calculated without spin–orbit coupling, which would split Eu 4f.", "The remaining notes are on the crystal's structure and ground state.", "r²SCAN puts Eu's filled 4f levels too high, which narrows the gap of a compound of divalent Eu or closes it, and its volume can be 5% too small.", "r²SCAN can choose the wrong magnetic order in a metal."], "structure": {"cell": {"a": 7.782, "c": 4.833}, "sites": [["Eu", "3f", 0.4216, 0, 0], ["Mg", "3g", 0.7651, 0, 0.5], ["Cd", "1a", 0, 0, 0], ["Cd", "2d", "1/3", "2/3", 0.5]], "relaxed_in": "r²SCAN", "starting_structure": "a calculated one from the Alexandria database"}, "values": {"filled_shells": {"Eu 5d": {"electrons_per_atom": 2.1, "centre_eV": -1.61, "lower_mark_eV": -4.5, "upper_mark_eV": -0.2}, "Eu 4f": {"electrons_per_atom": 6.9, "centre_eV": -0.39, "lower_mark_eV": -0.5, "upper_mark_eV": -0.3}, "Cd 4d": {"electrons_per_atom": 9.9, "centre_eV": -9.04, "lower_mark_eV": -9.1, "upper_mark_eV": -9.0}}, "states_at_the_fermi_level_per_eV_per_atom": 0.89, "mean_states_per_eV_per_atom_in_ranges_from_the_fermi_level": {"−1.5 to 0 eV": 2.06, "−0.3 to 0 eV": 1.44, "0 to 0.3 eV": 0.73, "0 to 1.5 eV": 0.59}, "shares_at_the_fermi_level_percent": {"Eu 5d": 44, "Eu 4f": 20, "the rest": 35}, "states_at_the_fermi_level_per_eV_per_atom_of_its_element": {"Eu 5d": 1.18, "Eu 4f": 0.54, "Cd 4d": 0.01}}, "ground_state": {"method": "r²SCAN", "program": "our DFT code", "energy_above_hull_meV_per_atom": 6, "magnetic_order": "ferromagnetic"}, "notes_on_the_results": {"notes": ["Within 1.5 eV of the Fermi level the density of states, per eV and atom and averaged over about 0.1 eV, is highest (9.64) at −0.40 eV. It stays above half of that from −0.47 to −0.28 eV. Within 1.5 eV of the Fermi level it is lowest (0.40) at the lower end of that range."]}, "run_times": {"this_property": ["Our DFT code, r²SCAN single point with density of states (9 atoms, 288 k-points, 1,400-point k-mesh for the density of states, spin-polarised): 1.7 min on 16 vCPUs (Intel Xeon)."]}}